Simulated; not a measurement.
{"formula": "YCo3", "space_group": "R-3m", "property": "surface energy and work function", "of": {"face": "(0 0 0 1)", "terminations": ["Co, with Y at 0.59 Å beneath it as cut", "Y, with 3 Co at 1.49 Å beneath it as cut"]}, "method": {"name": "r²SCAN on a slab", "program": "dft", "known_error": "In our r²SCAN tests on four faces of Fe and Ni, work functions were 0.25 to 1.0 eV too low, and Fe's mean surface energy matched measurement; other magnets' are untested."}, "notes": ["The slab was started in the crystal's magnetic order, and no other was tried at the face.", "The surface stress is rough: in our test on one face of a metal, it went from 0.8 to 1.9 N/m with the mesh and the thickness.", "The moments are sizes, for each element's outermost atoms, however deep those lie. Each is within a sphere whose radius is about 0.4 of its atom's shortest bond, so a change in that bond at the face changes the value by that alone.", "The cut breaks 41.0 Y–Co (2.97 to 3.07 Å), 13.7 Co–Co (2.51 Å) and 13.7 Y–Y (3.14 Å) bonds per nm², for the two new faces together.", "The slab's two sides differ, so its energy and stress are their means, and any pair of numbers is in the order of the terminations.", "The slab is bare and stoichiometric. A learned potential (PET-OMat) chose its cut and starting positions, from which r²SCAN relaxed it, with its middle held. A reconstruction may have been missed, and no other thickness was tried.", "The remaining notes are on the crystal's structure and ground state.", "r²SCAN puts the magnetic metals Cr, Fe and Co too low in energy beside many of their compounds, so one that has been made can seem unstable, most of all where that element is among its competing phases.", "r²SCAN can give a metal moments that are too large, or that the real one lacks, and can choose the wrong order."], "structure": {"cell": {"a": 5.036, "c": 24.078}, "sites": [["Y", "3a", 0, 0, 0], ["Y", "6c", 0, 0, 0.142], ["Co", "3b", 0, 0, 0.5], ["Co", "6c", 0, 0, 0.3276], ["Co", "18h", 0.1737, 0.8263, 0.2531]], "relaxed_in": "r²SCAN", "starting_structure": "a measured one from the Crystallography Open Database", "slab": {"atoms": 24, "thickness_A": 16.1, "surface_cell": {"a": 5.04, "b": 5.04, "gamma": 120.0}}}, "values": {"mean_surface_energy_J_per_m2": 1.59, "work_function_eV": [3.19, 2.46], "mean_tensile_surface_stress_averaged_over_directions_N_per_m": 3.0, "outer_atoms_move_out_from_slab_middle_A": [{"Co": -0.34}, {"Y": -0.02}], "moment_within_spheres_of_topmost_atoms_μB": [{"Co": 1.9, "Y": 0.25}, {"Co": 1.78, "Y": 0.34}], "their_moment_within_spheres_in_the_crystal_μB": [{"Co": 1.56, "Y": 0.32}, {"Co": 1.68, "Y": 0.32}]}, "ground_state": {"method": "r²SCAN", "program": "dft", "energy_above_hull_meV_per_atom": 42, "magnetic_order": "ferromagnetic"}, "notes_on_the_results": {"notes": ["Another cut of this face gives 1.55 J/m²."]}, "run_times": {"this_property": ["The learned potential PET-OMat, first guess at the structure, which DFT may not use (12 atoms): 12 s on 4 vCPUs (Intel Xeon).", "The learned potential PET-OMat, screening and relaxations of candidate slabs, 3 runs (at most 96 atoms): from 65 s (1 face) to 4.9 min (12 faces) on 16 vCPUs (AMD EPYC), summing to 7.2 min.", "r²SCAN relaxation in a fixed cell (24 atoms, 64 k-points, spin-polarised, cell with vacuum, 5 steps): 2.1 min on 4 vCPUs (AMD EPYC 9R45).", "r²SCAN relaxation in a fixed cell, 2 runs (spin-polarised, cell with vacuum): 9.6 min (36 atoms, 64 k-points, 9 steps) and 14 min (48 atoms, 40 k-points, 12 steps) on 16 vCPUs.", "r²SCAN relaxation in a fixed cell, 2 runs (spin-polarised, cell with vacuum): 10 s (36 atoms, 40 k-points, 10 steps) and 18 s (72 atoms, 20 k-points, 7 steps) on one H100 GPU.", "r²SCAN single point, 3 runs (spin-polarised): from 3.6 min (24 atoms, 121 k-points, cell with vacuum) to 23 min (12 atoms, 1,232 k-points) on 4 vCPUs, summing to 32 min.", "r²SCAN single point, 6 runs (spin-polarised): from 1.9 min (36 atoms, 77 k-points, cell with vacuum) to 8.3 min (12 atoms, 1,936 k-points) on 16 vCPUs, summing to 29 min.", "r²SCAN single point (24 atoms, 693 k-points, spin-polarised): 21 s on one H100 GPU.", "Together these used 18 vCPU-hours and 49 s of an H100.", "These runs were for 5 cuts of its faces together."]}}